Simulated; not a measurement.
{"formula": "BaFeSi4O10", "space_group": "P4/ncc", "property": "the elastic constants, and the bulk, shear and Young's moduli", "method": {"name": "small strains, starting from the crystal as relaxed in revPBE+D3", "program": "our DFT code", "run_in": "revPBE+D3", "as_run": ["Our DFT code strained the relaxed crystal, in revPBE+D3."], "in_general": "The cell is strained slightly along each independent direction, its atoms are relaxed, and the elastic constants are read from the stresses, in the ground state's own method and magnetic order. The moduli are Hill's means for a dense polycrystal at 0 K. They say how a perfect crystal gives at first, and nothing of when it yields or breaks. Our DFT code, VASP or ABINIT gives the forces and stresses, and our own scripts fit the constants to them. Outside our DFT code they also relax the atoms, and they correct VASP's stress for its cutoff."}, "notes": ["Our DFT code strained the relaxed crystal, in revPBE+D3."], "caution": "Some of these results are doubtful; see the notes after them.", "structure": {"origin_choice": 2, "cell": {"a": 7.568, "c": 16.252}, "sites": [["Ba", "4b", 0.75, 0.25, 0], ["Fe", "4c", 0.25, 0.25, 0.0918], ["Si", "16g", 0.0152, 0.0676, 0.3458], ["O", "8f", 0.5315, 0.4685, 0.25], ["O", "16g", 0.0016, 0.2184, 0.8639], ["O", "16g", 0.0224, 0.1175, 0.0897]], "relaxed_in": "revPBE+D3", "starting_structure": "a measured one from the Crystallography Open Database"}, "values": {"bulk_modulus_in_GPa": null, "shear_modulus_in_GPa": null, "Young's_modulus_in_GPa": null}, "notes_on_the_results": {"notes": ["Stiffness: a strain of about 1% moves atoms by up to 0.23 Å, too far for the stresses to be taken as linear in it, so there are no reliable elastic constants. The crystal is very soft along that motion, or unstable. Atoms of the site O1 move furthest, one of them roughly along [2−2−1], under the strain ε₂ = −1%, ε₅ = +1.5% (x along a and y in the plane of a and b).", "A linear fit to the stresses all the same gives, in GPa, C₁₁ = 99.4, C₁₂ = 88.7, C₁₃ = 72.1, C₃₃ = 104, C₄₄ = 18.5, C₆₆ = 38.8 (atoms relaxed under strains of about 1%, x along a and y in the plane of a and b). Hill's mean of those gives a bulk modulus of 85.3 GPa and a shear modulus of 16.6 GPa. These numbers may be far off, and don't count as results."], "on_the_method": {"caveats": ["D3's coefficients change steeply with this crystal's size, which may have given it a false cell, energy, modulus or magnetic order."]}}, "run_times": {"this_calculation": ["Our DFT code, revPBE+D3 relaxation in a fixed cell for the elastic constants, 5 runs (64 atoms, 32 k-points, spin-polarised): from 27 s (1 step) to 4.6 min (9 steps) on 16 vCPUs, summing to 14 min."]}}